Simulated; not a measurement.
{"formula": "YCoZn11", "space_group": "C2/m", "property": "electric field gradients and quadrupole couplings", "method": {"name": "r²SCAN", "program": "dft", "known_error": "In our tests on 74 crystals, none a known magnet or with a U, 83 quadrupole couplings lay typically 10% from the measured ones, but small ones can be far off, and in four salts with nearly degenerate d orbitals Fe's Mössbauer splittings were mostly 1.6 to 3 times too large."}, "notes": ["The gradients are those of the magnetic state, whose order, uneven filling of the orbitals or slight distortion can give a site a gradient or an asymmetry that the structure's symmetry forbids.", "The remaining notes are on the crystal's structure and ground state.", "r²SCAN puts the magnetic metals Cr, Fe and Co too low in energy beside many of their compounds, so one that has been made can seem unstable, most of all where that element is among its competing phases.", "r²SCAN can give a metal moments that are too large, or that the real one lacks, and can choose the wrong order."], "caution": "Some of these results are doubtful; see the notes after them.", "structure": {"cell": {"a": 5.016, "b": 12.417, "c": 6.653, "beta": 111.97}, "sites": [["Y", "2a", 0, 0, 0], ["Co", "2c", 0, 0, 0.5], ["Zn", "2d", 0, 0.5, 0.5], ["Zn", "4e", 0.25, 0.25, 0], ["Zn", "8j", 0.1184, 0.3915, 0.2225], ["Zn", "8j", 0.1626, 0.1735, 0.3578]], "relaxed_in": "r²SCAN", "starting_structure": "a calculated one from the Alexandria database"}, "values": {"sites": null}, "ground_state": {"method": "r²SCAN", "program": "dft", "energy_above_hull_meV_per_atom": 31, "magnetic_order": "antiferromagnetic"}, "notes_on_the_results": {"notes": ["The gradients are for atoms at rest. Vzz is the tensor's principal value of largest size, in 10²¹ V/m², and η its asymmetry. C_Q is the size of eQVzz/h, for ⁵⁹Co, which has spin 7/2 and Q = +420 mb (Stone, IAEA, INDC(NDS)-0833, 2021). A site's number counts its element's sites in the structure's order. None is given as a value, since a gradient at Co didn't settle.", "The gradient at Co didn't settle, since its Vzz of about −0.64 changes by 0.37 on a coarser mesh of k-points.", "Vzz at other sites: Y −3.81, Zn1 −5.05, Zn2 +1.39, Zn3 −3.17 (with η = 0.84, so of unsure sign), Zn4 +3.53.", "At another element's site that isn't called unsure, a coarser mesh of k-points may change the gradient by up to a quarter, or by 0.04 × 10²¹ V/m² where it is small."]}, "run_times": {"this_property": ["r²SCAN single point with electric field gradients, 2 runs (26 atoms, spin-polarised): 2.2 min (144 k-points) and 4.8 min (288 k-points) on 16 vCPUs (AMD EPYC)."]}}